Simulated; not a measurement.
{"formula": "Ru5InSi4", "space_group": "P4/mmm", "property": "Mössbauer parameters", "of": {"nucleus": "99Ru"}, "method": {"name": "r²SCAN", "program": "dft", "known_error": "In our tests its isomer shifts missed 11 measured ones by 0.06 mm/s on average, of a range of 1.9."}, "notes": ["The parameters are for atoms at rest. Velocities are for the γ ray of 89.4 keV. The coupling is eQVzz, for the excited level's tabulated quadrupole moment Q of +231 mb (Stone, IAEA, INDC(NDS)-0833, 2021). A site's number counts its element's sites in the structure's order.", "The isomer shift is against Ru metal, from the density at the nucleus by a straight line that is fitted to the measured shifts of 11 sites. Four of those are complex ions, which we calculated in salts of our own choice. We haven't compared this nucleus's calculated couplings with measured ones.", "Spin–orbit coupling is left out, which can move the gradients at and beside In. In our tests it moved some heavy elements' by next to nothing, and Bi's in Bi₂Se₃ by over half."], "structure": {"cell": {"a": 2.927, "c": 15.39}, "sites": [["Ru", "1a", 0, 0, 0], ["Ru", "2g", 0, 0, 0.1867], ["Ru", "2g", 0, 0, 0.3716], ["In", "1d", 0.5, 0.5, 0.5], ["Si", "2h", 0.5, 0.5, 0.0956], ["Si", "2h", 0.5, 0.5, 0.2881]], "relaxed_in": "r²SCAN", "starting_structure": "a calculated one from the Alexandria database"}, "values": {"sites": {"Ru1": {"isomer_shift_mm_per_s": -0.45, "quadrupole_coupling_mm_per_s": -0.18, "Vzz_1e21_V_per_m2": -2.34, "asymmetry": 0, "Vzz_axis": "along c"}, "Ru2": {"isomer_shift_mm_per_s": -0.46, "quadrupole_coupling_mm_per_s": -0.12, "Vzz_1e21_V_per_m2": -1.59, "asymmetry": 0, "Vzz_axis": "along c"}, "Ru3": {"isomer_shift_mm_per_s": -0.51, "quadrupole_coupling_mm_per_s": 0.43, "Vzz_1e21_V_per_m2": 5.61, "asymmetry": 0, "Vzz_axis": "along c"}}, "mean_isomer_shift_mm_per_s": -0.48}, "ground_state": {"method": "r²SCAN", "program": "dft", "energy_above_hull_meV_per_atom": 5, "magnetic_order": "none"}, "notes_on_the_results": {"notes": ["At Ru1, a coarser mesh of k-points changes the quadrupole coupling by 0.02 mm/s.", "At Ru2, a coarser mesh of k-points changes the quadrupole coupling by 0.02 mm/s.", "By Löwdin's projections, Ru1's d orbitals hold 7.57 electrons, and dxy + dx²−y² − (dxz + dyz)/2 − dz² is +0.01, with z along the axis of Vzz; Ru2's d orbitals hold 7.58 electrons, and dxy + dx²−y² − (dxz + dyz)/2 − dz² is +0.01, with z along the axis of Vzz; Ru3's d orbitals hold 7.62 electrons, and dxy + dx²−y² − (dxz + dyz)/2 − dz² is −0.03, with z along the axis of Vzz. These counts move charge from anions to cations, so they compare only between sites with like neighbours, and to about 0.03 electron. A positive imbalance makes Vzz more positive, but uneven p orbitals, which aren't counted, often outweigh it."]}, "run_times": {"this_property": ["r²SCAN single point with electric field gradients (10 atoms, 3,136 k-points): 17 s on 16 vCPUs (AMD EPYC).", "r²SCAN single point with electric field gradients (10 atoms, 1,350 k-points): 24 s on 4 vCPUs (AMD EPYC).", "r²SCAN single point (10 atoms, 676 k-points): 19 s on 4 vCPUs (AMD EPYC).", "Together these used 7.4 vCPU-minutes."]}}